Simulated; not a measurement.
{"formula": "CoPS", "space_group": "P2_13", "property": "relaxed structure and formation energy", "method": {"name": "r²SCAN", "program": "dft", "known_error": "On compounds other than oxides and halides in our tests, it missed measured formation enthalpies by 0.06 eV per atom and volumes by 1.6% on average. Its competing phases and elements may have used any of our builds. Put on one zero, their energies agreed within 0.13 meV per atom in nine of ten, but about one magnetic run in fifty ended in another state."}, "notes": ["A learned potential took the relaxation's first steps, and DFT finished it. No distortion of lower symmetry was looked for, except any that an order of spins or orbitals brings, so the crystal may be unstable against one.", "The hull is built from a list of measured and predicted phases of these elements, in the same method. Most of those were relaxed by a learned potential and then loosely by DFT, which in a few left the potential's cell as it was.", "In our tests the cohesive energies of 22 transition metals missed by 0.4 eV per atom on average, and a compound carries its elements' errors in proportion.", "The relaxed crystal is itself among the listed phases, one from the Materials Project.", "The gap in r²SCAN is typically 20 to 30% too narrow, by our tests."], "structure": {"cell": {"a": 5.405}, "sites": [["Co", "4a", 0.2526, 0.2526, 0.2526], ["P", "4a", 0.8645, 0.8645, 0.8645], ["S", "4a", 0.6348, 0.6348, 0.6348]], "relaxed_in": "r²SCAN", "before_relaxation": {"source": "a calculated one from the Materials Project", "space_group": "P2_13", "cell": {"a": 5.402}, "sites": [["Co", "4a", 0.2525, 0.2525, 0.2525], ["P", "4a", 0.8643, 0.8643, 0.8643], ["S", "4a", 0.6352, 0.6352, 0.6352]]}}, "values": {"formation_energy_eV_per_atom": -0.595, "energy_above_hull_meV_per_atom": 16, "cohesive_energy_eV_per_atom": 4.28, "band_gap_eV": 1.41, "gap_is_direct": false, "least_direct_gap_eV": 1.74, "density_g_per_cm3": 5.13, "volume_Å3_per_atom": 13.16, "magnetic_order": "none", "dimensions_of_bonding": 3, "is_polar": false, "nearest_neighbours_Å": {"P–S": 2.15, "Co–P": 2.25}, "neighbours": {"Co": "3 P at 2.25 Å and 3 S at 2.27 Å [CoP₃S₃ octahedron, angles 86 to 95°]", "P": "1 S at 2.15 Å and 3 Co at 2.25 Å", "S": "1 P at 2.15 Å and 3 Co at 2.27 Å"}, "shortest_distances_of_other_pairs_Å": {"Co–Co": 3.8}, "lowest_mixture_of_other_formulas": [{"formula": "CoP3", "space_group": "Im-3", "share_of_atoms": 0.381, "formation_energy_eV_per_atom": -0.511, "structure_is_from": "the Materials Project"}, {"formula": "Co3S4", "space_group": "Fd-3m", "share_of_atoms": 0.333, "formation_energy_eV_per_atom": -0.541, "structure_is_from": "the Materials Project"}, {"formula": "Co2PS3", "space_group": "P2_1", "share_of_atoms": 0.286, "formation_energy_eV_per_atom": -0.5, "structure_is_from": "the Materials Project"}], "energy_above_that_mixture_meV_per_atom": -77}, "measured": ["Measured on CoPS (pyrite-type derivative, tetragonal): band gap 0.4 eV (298 K).", "Measured on CoPS (pyrite-type derivative): density 5.08 g/cm³ (298 K, tetragonal, X-ray density).", "Measured on CoPS (pyrite-type derivative, tetragonal): density 5.08 g/cm³ (298 K, X-ray density)."], "notes_on_the_results": {"notes": ["Through its 3 S, Co shares corners with 6 Co (Co–S–Co 115°). That count leaves out P.", "The formation energy is relative to ferromagnetic fcc Co (lower in r²SCAN than its usual form), black P (measured enthalpies usually start from red P or else from white P, which lies higher) and orthorhombic S₈.", "The crystal lies 16 meV per atom above another structure of this formula, one built by analogy with a form of FePS, in space group P2_1/c. That structure has a formation energy of −0.611 eV per atom and 13.5 Å³ per atom, and is listed with 12 atoms in its primitive cell. On its own mesh of k-points, that structure's gap is 0.7 eV in r²SCAN (a full calculation, which looks between those k-points, may find it up to 1 eV narrower, or closed).", "No moments survive from a start with parallel spins.", "The band gap is indirect, from a point near k = (0.38, 0.37, 0) to a point near k = (0.2, 0, 0). The least direct gap lies at a point near k = (0.38, 0.31, 0). Here k is in the reciprocal axes of the conventional cell."]}, "run_times": {"relaxation_and_ground_state": ["r²SCAN single point, 2 runs (12 atoms): 7 s (250 k-points) and 11 s (54 k-points, spin-polarised) on 4 vCPUs (AMD EPYC).", "r²SCAN relaxation (12 atoms, 54 k-points, 5 steps): 10 s on 4 vCPUs (AMD EPYC).", "r²SCAN single point with band energies, 3 runs (12 atoms, 54 k-points): from 6 s (bands at 10 k-points) to 11 s (bands at 34 k-points) on 4 vCPUs (AMD EPYC), summing to 24 s.", "Together these used 3.5 vCPU-minutes."]}}